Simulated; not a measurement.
{"formula": "YbAl2", "space_group": "Fd-3m", "property": "relaxed structure and ground state", "method": {"name": "r²SCANh", "program": "dft", "in_general": "The crystal is relaxed with density functional theory in a plane-wave PAW code, using r²SCANh, a hybrid of r²SCAN with a tenth of exact exchange, with spin. DFT starts from a learned potential's guess (PET-MAD or PET-OMat) where that lies near the starting structure, and from the starting structure too where the guess goes far. A few collinear magnetic orders are tried wherever a moment survives, and the relaxation keeps the starting symmetry unless such an order lowers it. All this is at 0 K, for perfectly ordered crystals, without zero-point energy, spin–orbit coupling, a Hubbard U or long-range dispersion forces. Here r²SCAN relaxes each crystal first and searches its magnetic orders. r²SCANh then relaxes it again on a coarser k-mesh, and its energy is corrected to the usual mesh by the change that r²SCAN shows between the two. That leaves an error of about 2 meV per atom in an insulator, and up to 20 in a metal. Where both functionals give a crystal no moments and a gap of over 0.15 eV, and r²SCAN shows that the coarser mesh displaces its structure, that is corrected in the same way."}, "notes": ["Yb's 4f electrons are in the valence. Functionals often place such levels poorly, and we haven't tested r²SCANh on them.", "r²SCANh began from r²SCAN's result, and ran on a coarser k-mesh. Its energy is corrected to the usual mesh by the change that r²SCAN shows between the two, which in a metal leaves it uncertain by 5 to 20 meV per atom."], "structure": {"origin_choice": 2, "cell": {"a": 7.872}, "sites": [["Yb", "8a", 0.125, 0.125, 0.125], ["Al", "16d", 0.5, 0.5, 0.5]], "relaxed_in": "r²SCANh", "starting_structure": "a calculated one from the Materials Project", "before_relaxation": {"space_group": "Fd-3m", "origin_choice": 2, "cell": {"a": 7.973}, "sites": [["Yb", "8a", 0.125, 0.125, 0.125], ["Al", "16d", 0.5, 0.5, 0.5]]}}, "values": {"volume_Å3_per_atom": 20.33, "density_g_per_cm3": 6.18, "formation_energy_eV_per_atom": -0.46, "band_gap_eV": 0.0, "magnetic_order": "none"}, "notes_on_the_results": {"notes": ["Relaxed YbAl₂: space group Fd-3m, 6 atoms in the primitive cell, 20.33 Å³ per atom, 6.18 g/cm³", "Neighbours: Yb has 12 Al at 3.26 Å and 4 Yb at 3.41 Å. Al has 6 Al at 2.78 Å and 6 Yb at 3.26 Å [icosahedron].", "Formation energy: −0.460 eV per atom, from fcc Yb (space group Fm-3m) and fcc Al (space group Fm-3m).", "Magnetism: no moments. No lower state with moments came from a search in r²SCAN.", "r²SCAN had relaxed the crystal to 19.97 Å³ per atom.", "Band gap (r²SCANh): none, so it is a metal."]}, "run_times": {"this_calculation": ["r²SCAN single point, 11 runs (6 atoms): from 3 s (7×7×7 k-mesh, light settings) to 17 s (4×4×4 k-mesh, spin-polarised) on 4 vCPUs, summing to 97 s.", "r²SCAN single point, 3 runs (12 atoms, spin-polarised, light settings): from 12 s (256 k-points) to 22 s (216 k-points) on 16 vCPUs (AMD EPYC), summing to 48 s.", "r²SCAN relaxation (6 atoms, 7×7×7 k-mesh, 5 steps): 16 s on 4 vCPUs (AMD EPYC).", "r²SCANh relaxation (6 atoms, 5×5×5 k-mesh, 4 steps): 83 s on 16 vCPUs (Intel Xeon).", "Together these used 42 vCPU-minutes."]}}